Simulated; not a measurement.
{"formula": "GdPt2In", "space_group": "P6_3/mmc", "property": "Bader charges", "method": {"name": "r²SCAN, with Bader's analysis of the density", "program": "our DFT code", "known_error": "In our tests on over 100 crystals, our DFT code's and VASP's mean charges of an element differed by 0.01 e in the median, and by about 0.3 e at most, in perchlorates, where our DFT code's match a calculation with all the electrons."}, "notes": ["A Bader charge is not an oxidation state: in a salt it's usually smaller, and in an alloy it also counts how the atoms share the space.", "Our own script averages the atoms' charges, and gives any maximum of the density on a bond between two like atoms of a non-metal or metalloid to those atoms.", "Electrons between the atoms, as in an electride, count as an atom's unless the density has a maximum there.", "The values leave out spin–orbit coupling.", "The remaining notes are on the crystal's structure and ground state.", "r²SCAN can choose the wrong magnetic order in a metal."], "caution": "The crystal's structure or ground state is in some doubt; see the notes after the results.", "values": {"mean_charges_e": {"Gd": 1.69, "Pt": -1.16, "In": 0.63}, "mean_basin_volumes_Å3": {"Gd": 16.6, "Pt": 23.6, "In": 18.1}}, "structure": {"cell": {"a": 4.564, "c": 9.092}, "sites": [["Gd", "2c", "1/3", "2/3", 0.25], ["Pt", "4f", "1/3", "2/3", 0.5899], ["In", "2a", 0, 0, 0]], "relaxed_in": "r²SCAN", "starting_structure": "a calculated one from the Materials Project"}, "ground_state": {"method": "r²SCAN", "program": "our DFT code", "energy_above_hull_meV_per_atom": 0, "magnetic_order": "ferromagnetic", "kind_of_order_is_decided_in_this_method": false}, "notes_on_the_results": {"notes": ["The remaining notes are on the crystal's structure and ground state.", "The magnetic order is undecided, since the lowest states are too close to rank with confidence."]}, "run_times": {"this_property": ["Our DFT code, r²SCAN single point with Bader charges (8 atoms, 726 k-points, spin-polarised): 1.7 min on 4 vCPUs (AMD EPYC)."]}}